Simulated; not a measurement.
{"formula": "HfTe2", "space_group": "R-3m", "property": "electric field gradients and quadrupole couplings", "method": {"name": "r²SCAN+rVV10", "program": "dft", "known_error": "In our tests on 74 crystals, 83 quadrupole couplings of various elements lay typically 10% from the measured ones, and within 25% four times in five, though small ones can be far off."}, "notes": ["The gradients are for atoms at rest. Vzz is the tensor's principal value of largest size. A coupling is the size of eQVzz/h, for the isotope's tabulated quadrupole moment Q (Stone, IAEA, INDC(NDS)-0833, 2021).", "Spin–orbit coupling is left out, which can move the gradients at and beside Hf and Te. In our tests it moved some heavy elements' by next to nothing, and Bi's in Bi₂Se₃ by over half."], "caution": "Some of these results are doubtful; see the notes after them.", "values": {"sites": {"Hf": {"Vzz_1e21_V_per_m2": -10.1, "asymmetry": 0.0, "Vzz_axis": "along c", "isotope": "177Hf", "quadrupole_coupling_size_MHz": 824, "highest_NQR_line_MHz": 177}, "Te": {"Vzz_1e21_V_per_m2": -3.7, "asymmetry": 0.0}}}, "structure": {"cell": {"a": 3.976, "c": 20.884}, "sites": [["Hf", "3a", 0, 0, 0], ["Te", "6c", 0, 0, 0.2497]], "relaxed_in": "r²SCAN+rVV10", "starting_structure": "a calculated one from the Alexandria database"}, "ground_state": {"method": "r²SCAN+rVV10", "program": "dft", "energy_above_hull_meV_per_atom": 12, "magnetic_order": "none"}, "notes_on_the_results": {"notes": ["At Te, a coarser mesh of k-points may change the gradient by up to a quarter, or by 0.04 × 10²¹ V/m² where it is small.", "The remaining notes are on the crystal's structure and ground state.", "The crystal's relaxation began in space group C2/m with 3 atoms in the primitive cell, and ended within 0.03 Å of the higher symmetry of space group R-3m.", "The crystal lies 12 meV per atom above another structure of this formula, one from the Materials Project in space group P-3m1.", "Spin–orbit coupling takes the ground state's density of states at the Fermi level from 0.15 to 0.20 per eV per atom."]}, "run_times": {"this_property": ["r²SCAN+rVV10 single point with electric field gradients, 2 runs (3 atoms): 19 s (4,410 k-points) and 45 s (10,192 k-points) on 16 vCPUs (AMD EPYC)."]}}